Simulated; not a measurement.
{"formula": "LuPt", "space_group": "Pnma", "property": "orbital make-up of the electronic states", "method": {"name": "r²SCAN, with Löwdin's projections of the states", "program": "our DFT code", "known_error": "In our tests on 61 crystals, our DFT code and VASP agreed within 0.05 eV on a centre and 1 point on a share nine times in ten, but another choice of orbitals often changes a share by 10 to 60% of itself, and typically moves a centre by 0.1 eV, or by 0.3 for an early metal's d and 0.7 for a metal's p."}, "notes": ["Our DFT code projects the states on free atoms' orbitals, made orthogonal by Löwdin's method, and our own script averages over energy, so counts and shares are approximate.", "A shell's centre is the mean energy of the middle 80% of its filled states, over all its element's atoms, and its marks are the means around their 10% and 90% points. Its count includes its share of the bonds, so a formally empty shell has one too.", "Energies are from the Fermi level, and states are counted down to −12 eV, or −17 for Lu 5d. A shell may have gaps between its marks, so its centre is a mean and needn't be a level. Weight in a distant band can pull a mark far out, and the centre too.", "Densities of states are of both spins, and are converged to about 5%, except beside narrow peaks and in dips. Those at the Fermi level are averaged over about 0.1 eV, so beside a steep edge they take in its tail.", "The rest of the states lies in shells that aren't named, such as most elements' outer s, or in no orbital, as between the atoms. Most metals' empty p shells aren't projected on, so their neighbours' counts and shares take in part of that weight.", "The d shell of Lu is wide enough to take in part of the neighbours' states, so its weight in the filled states and at the Fermi level can be too high.", "r²SCAN puts Lu's filled 4f levels too high, so their centre is too shallow.", "These states are calculated without spin–orbit coupling, which would split Lu 4f and Pt 5d."], "structure": {"cell": {"a": 6.85, "b": 4.416, "c": 5.474}, "sites": [["Lu", "4c", 0.1814, 0.25, 0.1413], ["Pt", "4c", 0.0434, 0.25, 0.6565]], "relaxed_in": "r²SCAN", "starting_structure": "a calculated one from the Materials Project"}, "values": {"filled_shells": {"Lu 5d": {"electrons_per_atom": 2.0, "centre_eV": -3.04, "lower_mark_eV": -5.4, "upper_mark_eV": -0.4}, "Lu 4f": {"electrons_per_atom": 14.0, "centre_eV": -4.88, "lower_mark_eV": -5.0, "upper_mark_eV": -4.7}, "Pt 5d": {"electrons_per_atom": 9.0, "centre_eV": -3.56, "lower_mark_eV": -5.0, "upper_mark_eV": -2.3}}, "states_at_the_fermi_level_per_eV_per_atom": 0.52, "mean_states_per_eV_per_atom_in_ranges_from_the_fermi_level": {"−1.5 to 0 eV": 0.33, "−0.3 to 0 eV": 0.47, "0 to 0.3 eV": 0.54, "0 to 1.5 eV": 0.61}, "shares_at_the_fermi_level_percent": {"Lu 5d": 62, "Pt 5d": 11, "the rest": 27}, "states_at_the_fermi_level_per_eV_per_atom_of_its_element": {"Lu 5d": 0.65, "Lu 4f": 0.002, "Pt 5d": 0.11}}, "ground_state": {"method": "r²SCAN", "program": "our DFT code", "energy_above_hull_meV_per_atom": 0, "magnetic_order": "none"}, "notes_on_the_results": {"notes": ["Within 1.5 eV of the Fermi level the density of states, per eV and atom and averaged over about 0.1 eV, is highest (0.84) at +0.90 eV. Within 1.5 eV of the Fermi level it is lowest (0.090) at the lower end of that range."]}, "run_times": {"this_property": ["Our DFT code, r²SCAN single point with density of states (8 atoms, 280 k-points, 1,800-point k-mesh for the density of states): 29 s on 16 vCPUs (AMD EPYC)."]}}